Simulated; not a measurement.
{"formula": "TiRuSi", "space_group": "Ima2", "property": "optical response and colour of a metal", "method": {"name": "r²SCAN", "program": "dft", "known_error": "In our tests on 21 metals, its reflectance near 633 nm missed the measured one by 4 percentage points in the median, but by 19 to 28 in copper, TiN and AuAl₂, and in an earlier test by 38 in VN."}, "notes": ["The spectrum is that of independent particles, without local fields or spin–orbit coupling. The free electrons' damping isn't calculated, but taken as 0.1 eV. The transitions between bands are smeared by 0.1 eV, and their lifetimes, which would smooth peaks and dips, are left out.", "A reflectance is a flat surface's at normal incidence, and the colour is that of its mirror reflection in daylight. They and ε are means over polarisations. The film is free-standing and has that mean ε, and the sunlight is AM1.5G. The sphere is far smaller than the wavelength, and a value for a range is a mean over photon energy.", "The lowest plasmon is taken as the first energy at which ε₁ rises through zero with an ε₂ under 2, or under 5 if that zero is sharp. The strongest peak of energy loss can lie far higher. Over 8 eV ε₁ often grazes zero, so the plasmon can be many eV wide, and another zero could have counted. Its energy hasn't been tested against measurement."], "caution": "The crystal's structure or ground state is in some doubt; see the notes after the results.", "structure": {"cell": {"a": 7.056, "b": 11.141, "c": 6.458}, "sites": [["Ti", "4b", 0.25, 0.004, 0], ["Ti", "4b", 0.25, 0.2238, 0.3526], ["Ti", "4b", 0.25, 0.6954, 0.8797], ["Ru", "4a", 0, 0, 0.3294], ["Ru", "8c", 0.035, 0.6263, 0.2071], ["Si", "4b", 0.25, 0.031, 0.5902], ["Si", "8c", 0.0072, 0.6675, 0.5786]], "relaxed_in": "r²SCAN", "starting_structure": "a measured one from the Crystallography Open Database"}, "values": {"unscreened_plasma_energy_of_free_electrons_eV": 2.01, "least_unscreened_plasma_energy_over_polarisations_eV": 1.34, "polarisation_of_plasmon_and_onset": "along a", "lowest_plasmon_eV": 22.28, "interband_onset_eV": null, "reflectance_percent": {"450 nm": 56, "550 nm": 56, "633 nm": 56, "650 nm": 56}, "permittivity_at_633_nm": {"ε1": 13, "ε2": 30}, "interband_ε2": {"0.5 eV": 35, "0.75 eV": 28, "1 eV": 25, "1.25 eV": 27, "1.5 eV": 28, "2 eV": 30, "3 eV": 22, "5 eV": 9.2}, "colour_CIELAB": {"L*": 80, "a*": 0, "b*": 0, "C*": 1}, "sunlight_absorbed_by_an_opaque_piece_percent": 44, "daylight_through_a_10_nm_film_percent": 14, "width_of_hyperbolic_range_eV": 0.0, "absorption_of_a_small_sphere_in_water_um2_per_um3": {"400 to 700 nm": 9.0, "700 to 1350 nm": 3.2}, "mean_interband_ε2_from_800_to_2500_nm": 28}, "ground_state": {"method": "r²SCAN", "program": "dft", "energy_above_hull_meV_per_atom": 0, "magnetic_order": "none"}, "notes_on_the_results": {"notes": ["The free electrons' plasma energy is 2.01 eV (2.8 along a, 1.5 along b and 1.3 along c). The plasmon is given for light polarised along a, where the crystal conducts best. That polarisation's ε₁ first rises through zero at 0.68 eV, but with an ε₂ of 30 that is too damped to count as a plasmon. The lowest zero that is sharp, or has little loss, is the plasmon at 22.28 eV.", "For light polarised along a, the ε₂ of the transitions between bands is already over 1 at 0.3 eV, the lowest energy that is looked at, so no onset is given. A clear window, in which it stays under 1 just above the plasmon, is looked for only where the plasmon lies under 5 eV.", "At 633 nm, depending on the polarisation, it reflects 52% along a, 56% along b and 58% along c, a contrast of 6 points.", "The absorption of a small sphere of it in water has no strong, clear peak between 0.5 and 5 eV, but rises to 54 μm² per μm³ by 5 eV. The sphere's plasmon needs ε₁ near −3.5 and a small ε₂.", "From 4.99 eV to 5.77 eV, ε₁ is negative for one polarisation and positive for another, and that is the widest of several such stretches. But to count as hyperbolic it has to be larger in size than ε₂ in both, and no such range is 0.05 eV wide. Within that stretch it comes nearest at 5.64 eV, where ε is −1.3 + 7.9i along a, 0.28 + 9.3i along b and 0.52 + 8.9i along c.", "The remaining notes are on the crystal's structure and ground state.", "Learned potentials relaxed some other structures of this formula and put them higher, and DFT didn't calculate them, so one may still be lower."]}, "run_times": {"this_property": ["r²SCAN single point with independent-particle optics (18 atoms, 245 k-points, 139 empty bands): 18 min on 16 vCPUs (AMD EPYC)."]}}